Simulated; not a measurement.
{"formula": "SnTe", "space_group": "Fm-3m", "property": "the electronic permittivity and Born charges in a chosen functional, on the same structure", "method": {"name": "the electrons' response, starting from the crystal as relaxed in r²SCAN", "program": "our DFT code", "settings": {"functional": "pbesol"}, "in_general": "Perturbation theory in the chosen functional, with no U, gives the electrons' response to a uniform field, with local fields and exchange and correlation. The structure and magnetic order stay the ground state's, so a difference between functionals is the electrons' alone. Against about 20 crystals' measurements, the mean permittivity in PBEsol was typically 10% high, in r²SCAN 4% high and in HSE06 2% off, more at narrow gaps. Our DFT code, or in a repeat VASP, gives the permittivity and the Born charges, and our own scripts impose the crystal's symmetry and the charges' sum rule, and take square roots for the indices."}, "structure": {"cell": {"a": 6.37}, "sites": [["Sn", "4a", 0, 0, 0], ["Te", "4b", 0.5, 0.5, 0.5]], "relaxed_in": "r²SCAN", "starting_structure": "a measured one from the Crystallography Open Database"}, "values": {"electronic_permittivity_in_PBEsol": null, "refractive_index_in_PBEsol": null, "birefringence_in_PBEsol": null}, "notes_on_the_results": {"notes": ["Electronic permittivity: no result. In PBEsol the crystal has no gap, or almost none, and so no permittivity."]}, "run_times": {"this_calculation": ["Our DFT code, PBEsol single point (2 atoms, 8×8×8 k-mesh): 1 s on 4 vCPUs (Intel Xeon)."]}}